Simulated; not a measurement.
{"title": "Sc in place of Ga, by its depth in H-covered GaN(0001)-2×2 with N adatoms", "sort": "surface segregation", "process": "epitaxy on GaN from the vapour, or its doping, pretreatment or contamination", "equation": "Sc (deep) + Ga (shallow) → Sc (shallow) + Ga (deep)", "surface": "H-covered GaN(0001)-2×2 with N adatoms: the face that ends in Ga, with one adatom over a hollow and one rest atom in each 2×2 unit. Each dangling bond bears H.", "series": [{"series": "surface segregation, as the dopant changes (its sublattice: cation sites; crystal: GaN; face: (0001)-2×2 with N adatoms; cover: H)", "what_changes": "the dopant", "here": "Sc"}, {"series": "surface segregation, as the face changes (dopant: Sc; its sublattice: cation sites; crystal: GaN; cover: H)", "what_changes": "the face", "here": "(0001)-2×2 with N adatoms"}, {"series": "surface segregation, as the crystal changes (dopant: Sc; its sublattice: cation sites; face: (0001)-2×2 with N adatoms; cover: H)", "what_changes": "the crystal", "here": "GaN"}], "method": {"slab": "The slab has 10 atomic layers, and was built at the bulk's r²SCAN+rVV10 lattice constants. Its lowest two layers are held, as is the underside's ending of H on three dangling bonds in four and BF₃ on the fourth. The top's reconstruction and cover were chosen, and weren't tested against others. The dopant was relaxed from the lattice's sites. No other form, such as an interstitial, was searched for. For this record DFT relaxed all but the 45 held atoms of the slab's 150 (Ga₅₉ScB₃N₆₃H₁₅F₉), in a periodic cell of 11.01 by 11.01 Å at 120° (1.05 nm²) that is 27.5 Å high.", "dft": "Plane-wave PAW DFT in our DFT code, with a cutoff of 570 eV (around which the plane waves fade out), a 2×2 mesh of k-points shifted from Γ by 0.5 and 0.5 of a step, Gaussian smearing of 0.02 eV and a dipole correction. Structures were converged on r²SCAN+rVV10's own forces, to 0.03 eV/Å unless a doubt says otherwise, by our optimiser, in which a learned potential only chooses the next point. Each energy is then a single point with a search for lower electronic states, magnetic ones included. The values in HSE06-D3(BJ), rev-vdW-DF2, RPBE and ωB97M-V are such single points on r²SCAN+rVV10's structures, and not those methods' own minima or saddles. RPBE has no dispersion term, so can put a state that dispersion binds, as it does a large adsorbed molecule, far too high.", "search": "Each slab was relaxed by DFT from the built lattice, with no search for rebuilt forms, so a lower form may exist."}, "known_errors": ["This sort of step missed our check against measurements. Against 6 measured segregation enthalpies on Si(001) and Ge(001), r²SCAN+rVV10 was off by 0.29 eV on average (53% of their mean size), and too low in 4. On the same structures the error was 0.30 eV (53%) in HSE06-D3(BJ), 0.26 eV (47%) in rev-vdW-DF2, 0.28 eV (51%) in RPBE. Of 9 differences over 0.3 eV between those cases, r²SCAN+rVV10 had the right sign in 8, and was off by 0.39 eV (72%) on average. The references are all one laboratory's, from growth that may not have reached equilibrium, and no compound was checked.", "On our structures, mostly of non-metals, VASP's single points repeated 133 of r²SCAN+rVV10's barriers to 0.008 eV on average (1% of their mean size), and 159 reaction energies to 0.012 eV (1%). A finer k-mesh moved such values by under 0.01 eV on average (under 1%), and by 0.17 eV at most.", "Segregation energies can depend more on the k-mesh than that average, where the dopant gives a carrier. A dopant can also give its carrier to the surface's own states, and its energy then needn't have levelled off by the deep reference's layer.", "Energies are electronic ones, extrapolated to no smearing, with no zero-point, thermal or entropy terms and no spin–orbit coupling. They hold for this slab and coverage, and the slab's size wasn't varied for this case."], "values": [{"quantity": "segregation energy to the top atomic layer (a covered site)", "definition": "The neutral slab's energy with the Sc atom there, less that with it in the fifth atomic layer, so it's negative where the shallower site is favoured. There is one Sc atom to 105 Å² of the face, so neither state is the dilute bulk's. Where a layer has several such sites, the lowest counts. In a covered site the Sc atom starts bonded to that site's H.", "eV": {"r²SCAN+rVV10": 0.73, "HSE06-D3(BJ)": 0.78, "rev-vdW-DF2": 0.7, "RPBE": 0.71, "ωB97M-V": 0.66}, "agreement": "The slab's 4 methods with dispersion agree on the sign, and span 0.12 eV, or 16% of r²SCAN+rVV10's value. RPBE, without dispersion, has the same sign as r²SCAN+rVV10."}, {"quantity": "segregation energy to the top atomic layer (a site that bears an adatom)", "definition": "As for the value before, at this site.", "eV": {"r²SCAN+rVV10": -0.75, "HSE06-D3(BJ)": -0.69, "rev-vdW-DF2": -0.62, "RPBE": -0.62, "ωB97M-V": -0.84}, "agreement": "The slab's 4 methods with dispersion agree on the sign, and span 0.22 eV, or 29% of r²SCAN+rVV10's value. RPBE, without dispersion, has the same sign as r²SCAN+rVV10."}, {"quantity": "segregation energy to the third atomic layer", "definition": "As for the value before, at this site.", "eV": {"r²SCAN+rVV10": -0.64, "HSE06-D3(BJ)": -0.6, "rev-vdW-DF2": -0.59, "RPBE": -0.66, "ωB97M-V": -0.66}, "agreement": "The slab's 4 methods with dispersion agree on the sign, and span 0.07 eV, or 11% of r²SCAN+rVV10's value. RPBE, without dispersion, has the same sign as r²SCAN+rVV10."}], "states": {"about": "All of these are r²SCAN+rVV10's, unless a key names another method. An atom's number is its place in the cell, and a bonded neighbour is any atom within about 1.3 times the sum of the covalent radii, which at a saddle can be a mere contact. A slab's gap and edges are those of the whole thin slab at its k-points, surface states and underside included, so they aren't the material's own. Those points omit Γ, so they can overstate even the slab's gap, and serve only to compare states. The dipole is the whole cell's, and is positive where its positive end is on top.", "each": [{"state": "Sc in the top atomic layer (a covered site)", "formula": "Ga₅₉ScB₃N₆₃H₁₅F₉", "forms_relaxed_by_dft": 1, "bonded_neighbours_Å": {"Sc3": "H150 1.90, N17 2.04, N13 2.04, N15 2.04"}, "bader_charges_e": {"Sc3": 1.88}, "gap_eV": {"r²SCAN+rVV10": 2.66, "HSE06-D3(BJ)": 3.51}, "band_edges_from_the_vacuum_eV": {"r²SCAN+rVV10": {"highest_filled": -5.84, "lowest_empty": -3.19}, "HSE06-D3(BJ)": {"highest_filled": -6.31, "lowest_empty": -2.81}}, "dipole_e_Å": 1.32, "positions_Å": "Sc3 0.92 1.59 19.09; N13 1.85 -0.03 18.26; N15 -0.95 1.59 18.26; N17 1.85 3.20 18.26; H150 0.92 1.59 20.99"}, {"state": "Sc in the top atomic layer (a site that bears an adatom)", "formula": "Ga₅₉ScB₃N₆₃H₁₅F₉", "forms_relaxed_by_dft": 1, "bonded_neighbours_Å": {"Sc6": "N17 2.05, N20 2.05, N16 2.20, N143 2.20"}, "bader_charges_e": {"Sc6": 1.94}, "gap_eV": {"r²SCAN+rVV10": 2.81, "HSE06-D3(BJ)": 3.65}, "band_edges_from_the_vacuum_eV": {"r²SCAN+rVV10": {"highest_filled": -5.43, "lowest_empty": -2.63}, "HSE06-D3(BJ)": {"highest_filled": -5.89, "lowest_empty": -2.25}}, "dipole_e_Å": 1.61, "positions_Å": "Sc6 3.58 3.33 19.29; N16 4.64 1.50 18.69; N17 1.79 3.19 18.29; N20 4.60 4.81 18.29; N143 2.62 4.99 20.36"}, {"state": "Sc in the third atomic layer", "formula": "Ga₅₉ScB₃N₆₃H₁₅F₉", "forms_relaxed_by_dft": 2, "bonded_neighbours_Å": {"Sc28": "N42 2.07, N37 2.07, N40 2.07, N16 2.32"}, "bader_charges_e": {"Sc28": 1.92}, "gap_eV": {"r²SCAN+rVV10": 2.83, "HSE06-D3(BJ)": 3.66}, "band_edges_from_the_vacuum_eV": {"r²SCAN+rVV10": {"highest_filled": -5.55, "lowest_empty": -2.72}, "HSE06-D3(BJ)": {"highest_filled": -6.01, "lowest_empty": -2.35}}, "dipole_e_Å": 1.56, "positions_Å": "N16 4.59 1.59 18.98; Sc28 4.59 1.59 16.66; N37 3.66 -0.02 15.75; N40 6.45 1.59 15.75; N42 3.66 3.20 15.75"}, {"state": "Sc in the fifth atomic layer", "formula": "Ga₅₉ScB₃N₆₃H₁₅F₉", "forms_relaxed_by_dft": 2, "bonded_neighbours_Å": {"Sc54": "N64 2.05, N68 2.06, N65 2.06, N42 2.07"}, "bader_charges_e": {"Sc54": 1.9}, "gap_eV": {"r²SCAN+rVV10": 2.75, "HSE06-D3(BJ)": 3.59}, "band_edges_from_the_vacuum_eV": {"r²SCAN+rVV10": {"highest_filled": -5.57, "lowest_empty": -2.82}, "HSE06-D3(BJ)": {"highest_filled": -6.04, "lowest_empty": -2.45}}, "dipole_e_Å": 1.54, "positions_Å": "N42 3.69 3.14 15.90; Sc54 3.67 3.17 13.83; N64 4.64 1.50 13.13; N65 1.73 3.19 13.14; N68 4.63 4.86 13.14"}]}, "run_times": ["r²SCAN+rVV10 relaxation in our DFT code, with the learned potential PET-MAD choosing the steps, 6 runs (150 atoms): 132 to 211 s each on 16 vCPUs (AMD EPYC, Intel Xeon).", "r²SCAN+rVV10 single point in our DFT code, with a search for lower electronic states, 6 runs (150 atoms): 243 to 437 s each on 16 vCPUs (AMD EPYC, Intel Xeon).", "rev-vdW-DF2 single point in our DFT code, with a search for lower electronic states, 4 runs (150 atoms): 170 to 239 s each on 16 vCPUs (AMD EPYC, Intel Xeon).", "RPBE single point in our DFT code, with a search for lower electronic states, 4 runs (150 atoms): 124 to 362 s each on 16 vCPUs (AMD EPYC, Intel Xeon).", "HSE06-D3(BJ) single point in our DFT code, with a search for lower electronic states, 4 runs (150 atoms): 966 to 1,730 s each on 16 vCPUs (AMD EPYC, Intel Xeon).", "a run of our DFT code that needed more memory, 4 runs (150 atoms): 1,170 to 2,637 s each on 16 vCPUs (AMD EPYC, Intel Xeon).", "ωB97M-V single point in our DFT code, with a search for lower electronic states, 4 runs (150 atoms): 2,538 to 3,653 s each on 32 vCPUs (AMD EPYC 9755, Intel Xeon)."]}